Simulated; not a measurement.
{"formula": "PuBr2Cl2", "space_group": "Cmmm", "property": "band gap", "method": {"name": "HSE06, without phonons or spin–orbit coupling", "program": "dft", "known_error": "We have no test on such magnets, and in our tests on four magnetic dioxides of actinides HSE06 missed the measured gap by 0.3 eV on average."}, "notes": ["The least direct gap is taken within one spin.", "HSE06's band edges were sought on its k-mesh, at points where the ground state's bands lie at or near their edges, and where its own levels pointed to a narrower gap. So a place that symmetry doesn't fix is usually taken from those bands, and is only rough.", "Spin–orbit coupling, which is left out, splits a partly filled f shell, and may change this gap markedly.", "Coordinates of k are in the reciprocal axes of the conventional cell.", "The remaining notes are on the crystal's structure and ground state.", "A partly filled 5f shell has several states in r²SCAN, and a calculation can end in one that is up to 0.1 eV per atom above the lowest, with another gap and another ranking of the magnetic orders.", "r²SCAN puts the filled 5f levels of plutonium too high and the empty ones too low, so the real gap may be much wider than r²SCAN's, as it was by 1.5 to 2 eV in our tests of three dioxides.", "r²SCAN+rVV10 can choose the wrong magnetic order, or give one to a crystal that really has none."], "caution": "The crystal's structure or ground state is in some doubt; see the notes after the results.", "structure": {"cell": {"a": 8.383, "b": 8.68, "c": 4.31}, "sites": [["Pu", "2a", 0, 0, 0], ["Br", "4h", 0.2192, 0, 0.5], ["Cl", "4i", 0, 0.2877, 0]], "relaxed_in": "r²SCAN+rVV10", "starting_structure": "a calculated one from the Open Quantum Materials Database"}, "values": {"band_gap_eV": 2.12, "gap_type": "indirect", "valence_top_at": "zone-boundary point k = (0, 1, 0.5)", "conduction_bottom_at": "zone-boundary point k = (0.5, 0.5, 0.5)", "least_direct_gap_eV": 2.34, "least_direct_gap_at": "near k = (0.33, 0.67, 0.5)", "band_gap_with_spin_orbit_eV": null}, "ground_state": {"method": "r²SCAN+rVV10", "program": "dft", "energy_above_hull_meV_per_atom": 64, "band_gap_eV": 0.96, "band_gap_with_spin_orbit_eV": 0.85, "magnetic_order": "ferromagnetic", "kind_of_order_is_decided_in_this_method": false}, "notes_on_the_results": {"notes": ["Both edges belong to the majority spin.", "HSE06 with spin–orbit coupling isn't set up here for magnets. The change that the coupling makes in r²SCAN+rVV10 would leave a gap of 2.01 eV, but what it does to this partly filled shell there needn't hold in HSE06.", "The remaining notes are on the crystal's structure and ground state.", "The crystal's relaxation began in space group Immm with 10 atoms in the primitive cell, and ended within 0.03 Å of the higher symmetry of space group Cmmm.", "The ground state's moments on plutonium are the spins alone, without the orbital moments that spin–orbit coupling brings. The real moments on plutonium, and their order, may be quite different, or they may vanish.", "The magnetic order is undecided, since the lowest states are too close to rank with confidence.", "The gap depends on the order: in r²SCAN+rVV10 and on the same k-points, another state, with opposed spins and no net moment, has a gap that is 0.09 eV wider."]}, "run_times": {"this_property": ["HSE06 single point with band energies, 2 runs (5 atoms, 54 k-points, bands at 7 k-points, spin-polarised): 1.7 to 2.1 min each on 16 vCPUs.", "PBEsol+U single point, 2 runs (5 atoms, 16 k-points, spin-polarised): 6 to 8 s each on 4 vCPUs.", "PBEsol+U search for the lowest filling of the orbitals (5 atoms, 16 k-points, spin-polarised, light settings): 21 s on 4 vCPUs (Intel Xeon).", "Together these used 64 vCPU-minutes."]}}